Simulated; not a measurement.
{"material": "amorphous Ta₇₅Ba₁₃Ge₁₂ oxide", "nominal_atomic_percent": {"Ba": 4.01, "Ge": 3.7, "O": 69.18, "Ta": 23.11}, "how_its_cells_were_made": "The learned potential PET-MAD-S 1.6 cooled 6 melts of about 101 atoms (starting temperature 4200 to 4500 K) at 93 to 98 K/ps, with its pressure corrected to DFT's, to 45% of their starting temperature, and then to 300 K in a few ps. VASP, in r²SCAN+rVV10 without spin, then relaxed each glass's atoms and volume at 0 K. Springs kept the hot anions from pairing. So fast a quench leaves more disorder than a real glass has, and the composition may really crystallise or unmix.", "cell": "Number 3 of 6. One cell's values scatter about the glass's.", "atoms_in_the_cell": {"Ba": 4, "Ge": 3, "O": 70, "Ta": 24}, "structure": {"method": "A learned potential's quench, last relaxed in r²SCAN+rVV10 by our DFT code.", "cubic_cell_side_angstrom": 11.537, "positions_angstrom": {"Ba": [[4.81, 3.22, 0.78], [6.17, 7.43, 2.09], [11.52, 2.3, 3.04], [8.74, 9.2, 6.27]], "Ge": [[1.2, 8.52, 7.27], [10.78, 9.56, 9.66], [3.23, 4.97, 3.6]], "O": [[7.44, 2.56, 0.17], [6.73, 1.68, 5.72], [7.53, 1.11, 8.89], [11.14, 0.26, 7.66], [11.14, 5.11, 7.85], [9.41, 10.33, 8.81], [7.99, 7.78, 8.87], [10.34, 9.77, 2.03], [2.63, 5.15, 1.98], [9.16, 0.68, 10.67], [3.42, 2.86, 8.9], [8.02, 10.12, 3.8], [2.17, 4.81, 4.95], [1.94, 1.08, 5.57], [9.17, 6.23, 0.67], [3.93, 10.16, 5.97], [5.13, 7.75, 6.11], [7.04, 10.38, 10.38], [4.33, 10.31, 9.11], [2.72, 0.66, 10.97], [1.0, 9.97, 6.34], [2.46, 5.52, 7.76], [4.46, 0.73, 4.03], [9.45, 0.74, 2.13], [8.75, 2.28, 3.98], [11.07, 4.84, 5.14], [3.15, 4.97, 11.17], [1.17, 4.27, 9.91], [7.86, 9.11, 1.03], [9.52, 6.86, 6.36], [2.03, 10.02, 3.58], [1.24, 3.26, 7.16], [9.15, 3.58, 1.66], [4.9, 5.33, 9.32], [9.72, 6.35, 3.3], [4.88, 9.42, 3.27], [11.27, 1.81, 9.76], [9.65, 2.64, 7.99], [10.79, 1.9, 5.63], [4.48, 6.14, 3.99], [5.37, 1.16, 10.55], [0.4, 6.22, 0.06], [4.95, 1.1, 7.83], [9.93, 4.18, 10.5], [0.45, 7.77, 2.34], [0.59, 0.33, 1.38], [6.34, 10.26, 7.16], [0.09, 4.77, 2.06], [9.86, 8.65, 10.84], [8.67, 0.55, 6.82], [6.68, 4.98, 1.12], [2.4, 0.59, 8.2], [5.36, 7.86, 8.72], [5.89, 4.19, 5.07], [7.52, 4.96, 9.97], [8.58, 4.12, 5.92], [3.95, 3.36, 3.33], [0.05, 8.47, 8.58], [4.04, 2.71, 5.99], [10.83, 8.67, 4.67], [0.95, 7.11, 6.27], [6.59, 5.84, 7.25], [0.26, 10.79, 10.35], [7.23, 0.26, 1.25], [6.39, 2.37, 2.87], [1.1, 2.78, 0.49], [7.4, 6.54, 4.58], [11.2, 11.25, 4.26], [6.69, 7.36, 10.97], [2.82, 8.46, 7.84]], "Ta": [[6.63, 0.54, 7.27], [0.15, 9.43, 3.34], [8.12, 2.07, 2.09], [3.78, 10.49, 4.16], [9.69, 0.83, 8.79], [5.88, 6.06, 5.48], [9.35, 5.7, 5.08], [3.89, 0.48, 9.44], [2.69, 2.12, 7.09], [8.98, 2.29, 5.82], [7.94, 8.72, 10.57], [3.16, 4.68, 9.26], [6.58, 6.38, 9.09], [5.26, 2.48, 4.46], [8.6, 10.46, 2.16], [7.23, 0.69, 10.89], [0.94, 5.24, 6.42], [1.4, 4.69, 0.46], [10.82, 6.42, 1.73], [4.6, 9.0, 7.47], [10.99, 3.74, 9.12], [0.86, 0.88, 11.26], [8.22, 4.65, 0.19], [0.35, 0.16, 5.93]]}}, "density": {"method": "The volume that VASP's r²SCAN+rVV10 gave after the learned potential's quench.", "known_error": "It was 4% from the measured density (root mean square) in 45 oxide glasses and dense films.", "g_per_cm3": 6.74}, "thermal_conductivity": {"method": "Calculated by the harmonic theory of Allen and Feldman, in r²SCAN+rVV10 without spin, by our plane-wave PAW DFT code. That relaxed the cell's atoms again at its volume, to 0.003 eV/Å, and found its force constants by perturbation theory, at 500 eV and Γ. They were interpolated to 4×4×4 wavevectors, with the long-ranged forces of the Born charges. A mode's diffusivity sums its couplings to the others by the heat flux, and we gave that sum's delta function a Gaussian's standard deviation of 1 meV, which is four spacings of the lower half of the modes. The modes have Bose–Einstein statistics, and the structure is frozen at every temperature. Anharmonicity, the long free paths of sound waves, any electrons' heat and a film's interfaces are left out.", "known_error": "It usually reads low, and it failed its check on films. For about 55 bulk oxide glasses at room temperature, it gave a median 0.8 of the measured value, and 0.65 to 1.1 for eight in ten. About a quarter of those were measured as diffusivities, which we multiplied by our own heat capacities. For 19 oxide and nitride films the median was 0.8 too, but that range was 0.5 to 1.6, and it predicted the changes between one laboratory's films no better than assuming none. In–Zn and In–Ga–Zn oxides read 0.45 to 0.75, and no oxide of Hf or Zr could be checked. Other temperatures are nearly unchecked, and the cold values can be much lower still, as Si₃N₄'s was at 100 K.", "at_300_k_w_per_m_k": 0.581, "along_x_y_and_z_at_300_k_w_per_m_k": [0.589, 0.566, 0.587], "by_temperature_w_per_m_k": {"100 K": 0.333, "150 K": 0.43, "200 K": 0.497, "250 K": 0.545, "300 K": 0.581, "400 K": 0.628, "500 K": 0.655, "600 K": 0.673}}, "dielectric_response": {"method": "Perturbation theory in r²SCAN+rVV10 by our DFT code, on a shifted 2×2×2 mesh, with the ions' part from the harmonic modes at Γ. One soft mode can dominate that part in a cell.", "known_error": "These weren't themselves checked against measurements. In 356 oxide cells both constants were a median 2% above those of a method in VASP, whose static constant erred by about 25% against measured oxides. That one was 1.6 to 1.8 times too high for five of nine films with much La or Zr, and only 0.4 to 0.6 of the four highest measured constants, those of Nb₂O₅, SrTa₂O₆, LaLuO₃ and a bismuth borate.", "electronic_dielectric_constant": 3.81, "static_dielectric_constant": 17.0, "mean_born_charges_e": {"Ba": 2.89, "Ge": 3.92, "O": -2.34, "Ta": 5.85}}, "run_times": ["r²SCAN+rVV10 relaxation, perturbation theory with a field and Allen–Feldman sums in our DFT code (101 atoms): 859 s on 16 vCPUs (AMD EPYC)."]}